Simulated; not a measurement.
{"formula": "Ga7Se10", "space_group": "R32", "property": "point defect", "of": {"defect": "O on Se's site", "site": ["Se", "18f", 0.0557, 0.8648, 0.1311]}, "method": {"name": "r²SCAN+rVV10 supercell at one k-point, searched from several starting structures in PBEsol, corrected for its size, and set against HSE06's band edges", "program": "VASP 6.6.1, with our DFT code for the band edges and the permittivity, and pydefect 0.10.1 for the correction"}, "notes": ["An electron that might trap itself beside it wasn't sought. Only the nearest neighbours are listed, so longer bonds may be left out.", "The remaining notes are on the crystal's structure and ground state.", "The gap in r²SCAN+rVV10 is typically 20 to 30% too narrow, by our tests."], "caution": "Some of these results are doubtful; see the notes after them.", "values": {"stable_charges": null, "transition_levels": null, "formation_energy_with_fermi_level_at_valence_band_top_eV": null, "formation_energy_with_fermi_level_in_mid_gap_eV": null}, "structure": {"cell": {"a": 13.298, "c": 16.694}, "sites": [["Ga", "6c", 0, 0, 0.0733], ["Ga", "18f", 0.0047, 0.4179, 0.7494], ["Ga", "18f", 0.0794, 0.1938, 0.2713], ["Se", "6c", 0, 0, 0.3306], ["Se", "9d", 0.5861, 0, 0], ["Se", "9e", 0.1749, 0, 0.5], ["Se", "18f", 0.0311, 0.465, 0.393], ["Se", "18f", 0.0557, 0.8648, 0.1311]], "relaxed_in": "r²SCAN+rVV10", "starting_structure": "a guess, made by putting other elements into another crystal's structure, and relaxing or resizing it with learned potentials"}, "ground_state": {"method": "r²SCAN+rVV10", "program": "our DFT code", "energy_above_hull_meV_per_atom": 3, "magnetic_order": "none"}, "notes_on_the_results": {"notes": ["Charges from +2 to −2 were calculated, in a supercell of 68 atoms whose images lie 13.3 Å apart. There, at one mean-value k-point, away from Γ, VASP relaxed 18 defect structures with PBEsol, and then, with r²SCAN+rVV10, the best at each charge that the defect held. A relaxation stops, often at its first step in the second functional, once it is predicted to gain under 4 meV more in the first or 8 meV in the second, and that gain is counted. One that runs out of steps may have up to 50 meV left. The size correction (after Kumagai and Oba) uses a static permittivity of 9.0 to 11.2 by axis. Of three sites it is on the one that is lowest at a charge of 0, by 0.04 and 0.25 eV in PBEsol. Its other charges were started only there, and on another site its levels may differ. Of the five sites that Se has, only three were calculated.", "The band edges are HSE06's, by our DFT code, 2.6 eV apart. Aligned by the mean electrostatic potential, HSE06's valence-band top lies 0.31 eV below r²SCAN+rVV10's, and its conduction-band bottom 0.25 eV above r²SCAN+rVV10's, whose gap is 1.99 eV with the supercell's settings. Unless it is said below, a deep level stays put while those edges move, so its depth changes by that edge's shift.", "The defect's levels aren't settled, since at a charge of +2 the whole cell rearranged. Started from the same rearrangement, the perfect supercell gains nothing that matters in PBEsol, so the rearrangement is the defect's own, and reaches too far for this cell.", "The study goes on without counting those runs of the defect, so none of the numbers below is settled. That leaves no calculated state at a charge of +2, though one there may be stable. It may lie far lower, so any formation energy below may be far too high, and any charge beyond those that were calculated is a guess. As the Fermi level rises through the gap, the defect's charge goes from 0 to −2. (0/−2) lies 2.33 eV above the valence-band top and 0.22 eV below the conduction-band bottom. It takes more than one electron at once, but there the charge −1 lies 0.07 eV higher, so near that a negative U isn't shown.", "At a charge of 0, it has 3 Ga at 1.94 to 1.97 Å, where Se had 3 Ga at 2.43 to 2.46 Å, and lies 0.8 Å off the site. At a charge of −2, it has 3 Ga at 1.88 to 2.08 Å, where Se had 3 Ga at 2.43 to 2.46 Å, and lies 0.6 Å off the site.", "Formation energy, not settled: 0.92 eV with the Fermi level in mid-gap (0.92 eV at the valence-band top and 0.48 eV at the conduction-band bottom), under the conditions of growth that favour the defect most, with chemical potentials, counted from the elements at 0 K, of −3.19 eV for O and −0.77 eV for Se, in equilibrium with solid Ga₂Se₃ from the Materials Project and solid Ga₂O₃ from the Materials Project. These energies put the crystal 3 meV per atom above its competing phases of other formulas, which is within the functional's error, so it is taken as level with them, which narrows the chemical potentials' range or fixes them.", "At a charge of −2 the defect can capture a hole from the valence-band top, which frees 2.26 eV. Its luminescence isn't settled, since its levels aren't, so these numbers are only for information. The atoms then move, by 6.0 amu^½ Å in mass-weighted distance, and give 0.37 eV to phonons, so the emission peaks at 1.89 eV. Of that relaxation, 0.08 eV is the correction for the cell's size, mostly for the ions' polarisation beyond it. The motion and its forces are only those within the cell. By the forces that set off that motion, the phonons' mean energy is 17 meV, and so the Huang–Rhys factor is 22. That makes the band 0.18 eV wide at half its height in the cold, and 0.33 eV at 300 K. The two states' parabolas cross 2.4 eV up, which is the classical barrier to capture without light. Any error in HSE06's gap passes into these energies. This capture is at the level (−1/−2), 2.26 eV above the valence-band top and 0.29 eV below the conduction-band bottom. That isn't among the levels above, since the state at a charge of −1 misses being stable by 0.07 eV where it comes nearest. In that state, with one unpaired electron and 52% of the atoms' spin on four Ga and one Se, it has 3 Ga at 1.92 to 1.97 Å, where Se had 3 Ga at 2.43 to 2.46 Å, and lies 0.7 Å off the site.", "At a charge of +2 at least one starting structure didn't settle, or rearranged the whole cell, and is left out. That near the conduction-band bottom, and at so high a charge, (0/−2) may not lie in the gap at all, given the error of the correction for the cell's size.", "These further numbers aren't settled. A state at a charge of +2 isn't counted, since the whole cell rearranged. If it is counted, then by r²SCAN+rVV10's own states, at +2, 0, −1 and −2, (+2/0) lies 0.29 eV above the valence-band top."], "on_the_method": {"known_error": "This sort of defect wasn't checked systematically, but donors' levels deeper than 0.1 eV were 0.4 eV from measured ones on average, and anion vacancies' 0.6 eV; formation energies were 0.5 eV off for Schottky and Frenkel pairs, nearly all in halides, and a like calculation of neutral oxygen vacancies was 0.8 eV off."}}, "run_times": {"this_property": ["Our DFT code, r²SCAN single point (34 atoms, 3×3×3 k-mesh): 56 s on 4 vCPUs (AMD EPYC).", "Our DFT code, r²SCAN single point (34 atoms, 54 k-points): 32 s on 16 vCPUs (AMD EPYC).", "Our DFT code, r²SCAN single point with band energies, 2 runs (34 atoms, 3×3×3 k-mesh): 30 s (bands at 11 k-points) and 41 s (bands at 25 k-points) on 16 vCPUs (AMD EPYC).", "Our DFT code, HSE06 single point with band energies (34 atoms, 2×2×2 k-mesh, bands at 3 k-points): 4.3 min on 32 vCPUs (AMD EPYC).", "Our DFT code, r²SCAN single point with band energies (34 atoms, 3×3×3 k-mesh, bands at 4 k-points): 23 s on 16 vCPUs (AMD EPYC).", "Our DFT code, r²SCAN DFPT Γ-point phonons, permittivity and Born charges with their ground state (34 atoms, 3×3×3 k-mesh, further k-points of its own for the field's response): 6.1 min on 16 vCPUs (AMD EPYC).", "pydefect, finite-size charge corrections, 18 runs: 2 to 3 s each on 4 vCPUs (Intel Xeon), summing to 42 s.", "Its runs, timed or not, include those on the perfect crystal, and any on an element, but not those behind its hull of competing phases."]}}